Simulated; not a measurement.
{"formula": "Ti3V2Ga3", "space_group": "Immm", "property": "electric field gradients and quadrupole couplings", "method": {"name": "r²SCAN", "program": "dft", "known_error": "In our tests on 74 crystals, none a known magnet or with a U, 83 quadrupole couplings lay typically 10% from the measured ones, but small ones can be far off, and in four salts with nearly degenerate d orbitals Fe's Mössbauer splittings were mostly 1.6 to 3 times too large."}, "notes": ["The gradients are for atoms at rest. Vzz is the tensor's principal value of largest size. A coupling is the size of eQVzz/h, for the isotope's tabulated quadrupole moment Q (Stone, IAEA, INDC(NDS)-0833, 2021). A site's number counts its element's sites in the structure's order.", "The gradients are those of the magnetic state, whose order, uneven filling of the orbitals or slight distortion can give a site a gradient or an asymmetry that the structure's symmetry forbids. Where it makes a site's atoms differ, the largest is given. An NQR line leaves out the hyperfine field of that order, which would split it.", "The remaining notes are on the crystal's structure and ground state.", "r²SCAN can give a metal moments that are too large, or that the real one lacks, and can choose the wrong order."], "caution": "Some of these results are doubtful; see the notes after them.", "structure": {"cell": {"a": 3.241, "b": 4.274, "c": 17.581}, "sites": [["Ti", "2a", 0, 0, 0], ["Ti", "4j", 0.5, 0, 0.3765], ["V", "4i", 0, 0, 0.257], ["Ga", "2c", 0.5, 0.5, 0], ["Ga", "4j", 0.5, 0, 0.1405]], "relaxed_in": "r²SCAN", "starting_structure": "a calculated one from the Alexandria database"}, "values": {"sites": {"Ti1": {"Vzz_1e21_V_per_m2": -1.76, "asymmetry": 0.26, "isotope": "49Ti", "quadrupole_coupling_size_MHz": 10.5, "highest_NQR_line_MHz": 2.24}, "Ti2": {"Vzz_1e21_V_per_m2": 1.77, "asymmetry": 0.99, "isotope": "49Ti", "quadrupole_coupling_size_MHz": 10.6, "highest_NQR_line_MHz": 2.03}, "V": {"Vzz_1e21_V_per_m2": 2.26, "asymmetry": 0.91, "isotope": "51V", "quadrupole_coupling_size_MHz": 2.84, "highest_NQR_line_MHz": 0.555}, "Ga1": {"Vzz_1e21_V_per_m2": 1.21, "asymmetry": 0.4, "Vzz_axis": "along c", "isotope": "69Ga", "quadrupole_coupling_size_MHz": 5.01, "highest_NQR_line_MHz": 2.57}, "Ga2": {"Vzz_1e21_V_per_m2": -5.38, "asymmetry": 0.21, "Vzz_axis": "along b", "isotope": "69Ga", "quadrupole_coupling_size_MHz": 22.2, "highest_NQR_line_MHz": 11.2}}}, "ground_state": {"method": "r²SCAN", "program": "dft", "energy_above_hull_meV_per_atom": 62, "magnetic_order": "antiferromagnetic"}, "notes_on_the_results": {"notes": ["By Löwdin's projections, Ga1's p orbital along the axis of Vzz holds 0.84 electrons, and the two across it 0.87 each on average; Ga2's p orbital along the axis of Vzz holds 0.96 electrons, and the two across it 0.86 each on average. These counts move charge from anions to cations, so they compare only between sites with like neighbours, and to about 0.03 electron. In our tests an imbalance of under 0.2 electron followed the gradient poorly.", "At Ti1, Ti2 and V, a coarser mesh of k-points may change the gradient by up to a quarter, or by 0.04 × 10²¹ V/m² where it is small.", "Where the asymmetry is near 1, Vzz's sign and axis say little.", "The remaining notes are on the crystal's structure and ground state.", "The crystal lies 62 meV per atom above another structure of this formula, one built by analogy with a form of Ti₃V₂Si₃, in space group P6_3/mcm."]}, "run_times": {"this_property": ["r²SCAN single point with electric field gradients, 2 runs (16 atoms, spin-polarised): 48 s (352 k-points) and 1.9 min (768 k-points) on 16 vCPUs (AMD EPYC).", "r²SCAN single point (16 atoms, 360 k-points, spin-polarised): 69 s on 16 vCPUs (AMD EPYC).", "Together these used 61 vCPU-minutes."]}}